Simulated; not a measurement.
{"formula": "KIn2PaCl8", "space_group": "P2/m", "property": "band gap", "method": {"name": "HSE06, without phonons or spin–orbit coupling, but for the values that name the coupling", "program": "dft", "known_error": "In our three tests on gaps that end in an empty f level, HSE06 without spin–orbit coupling lay 0 to 1.1 eV above the measured optical gap."}, "notes": ["The change that spin–orbit coupling makes to the gap is from HSE06 made self-consistent with it.", "Coordinates of k are in the reciprocal axes of the conventional cell.", "The remaining notes are on the crystal's structure and ground state.", "Few compounds of Pa have been made, so a missing competing phase is likelier than usual."], "caution": "The crystal's structure or ground state is in some doubt; see the notes after the results.", "structure": {"cell": {"a": 5.894, "b": 9.19, "c": 7.512, "beta": 104.49}, "sites": [["K", "1a", 0, 0, 0], ["In", "2l", 0.5, 0.2265, 0.5], ["Pa", "1b", 0, 0.5, 0], ["Cl", "2m", 0.5014, 0, 0.2534], ["Cl", "2n", 0.4165, 0.5, 0.1946], ["Cl", "4o", 0.0665, 0.2965, 0.7815]], "relaxed_in": "r²SCAN+rVV10", "starting_structure": "a calculated one from the Alexandria database"}, "values": {"band_gap_eV": 1.8, "gap_type": "direct", "valence_top_at": "zone-boundary point k = (0.5, 0, −0.5)", "conduction_bottom_at": "zone-boundary point k = (0.5, 0, −0.5)", "least_direct_gap_eV": 1.8, "band_gap_with_spin_orbit_eV": 1.62, "gap_type_with_spin_orbit": "indirect, but nearly direct", "least_direct_gap_with_spin_orbit_eV": 1.63}, "ground_state": {"method": "r²SCAN+rVV10", "program": "dft", "energy_above_hull_meV_per_atom": 82, "band_gap_eV": 0.87, "band_gap_with_spin_orbit_eV": 0.73, "magnetic_order": "none"}, "notes_on_the_results": {"notes": ["The valence bands are as high at a point near k = (0.32, 0, −0.4), to within 0.01 eV.", "The remaining notes are on the crystal's structure and ground state.", "The crystal's relaxation moved far from the starting structure.", "The crystal's strongest bonds, judged by their lengths, formed layers before its relaxation, and now form a three-dimensional network."]}, "run_times": {"this_property": ["HSE06 single point with band energies (12 atoms, 40 k-points, bands at 6 k-points): 2.8 min on 32 vCPUs (Intel Xeon).", "HSE06 single point with band energies (12 atoms, 12 k-points, bands at 3 k-points): 84 s on 16 vCPUs (Intel Xeon).", "HSE06+SOC single point with band energies (12 atoms, 12 k-points, bands at 3 k-points): 16 min on 16 vCPUs (Intel Xeon).", "Together these used 6.1 vCPU-hours."]}}